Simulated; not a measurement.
{"formula": "SrGaGe", "space_group": "P6_3/mmc", "property": "Bader charges", "method": {"name": "r²SCAN, with Bader's analysis of the density", "program": "our DFT code", "known_error": "In our tests on over 100 crystals, our DFT code's and VASP's mean charges of an element differed by 0.01 e in the median, and by about 0.3 e at most, in perchlorates, where our DFT code's match a calculation with all the electrons."}, "notes": ["A Bader charge is not an oxidation state: in a salt it's usually smaller, and in an alloy it also counts how the atoms share the space.", "Our own script averages the atoms' charges, and gives any maximum of the density on a bond between two like atoms of a non-metal or metalloid to those atoms.", "Electrons between the atoms, as in an electride, count as an atom's unless the density has a maximum there."], "caution": "The crystal's structure or ground state is in some doubt; see the notes after the results.", "values": {"mean_charges_e": {"Sr": 1.35, "Ga": -0.32, "Ge": -1.03}, "mean_basin_volumes_Å3": {"Sr": 20.1, "Ga": 23.8, "Ge": 30.8}}, "structure": {"cell": {"a": 4.256, "c": 19.039}, "sites": [["Sr", "2a", 0, 0, 0], ["Sr", "2b", 0, 0, 0.25], ["Ga", "4f", "1/3", "2/3", 0.1437], ["Ge", "4f", "1/3", "2/3", 0.6122]], "relaxed_in": "r²SCAN", "starting_structure": "a calculated one from the Materials Project"}, "ground_state": {"method": "r²SCAN", "program": "our DFT code", "energy_above_hull_meV_per_atom": 0, "magnetic_order": "none"}, "notes_on_the_results": {"notes": ["The remaining notes are on the crystal's structure and ground state.", "Learned potentials relaxed some other structures of this formula and put them higher, and DFT didn't calculate them, so one may still be lower."]}, "run_times": {"this_property": ["Our DFT code, r²SCAN single point with Bader charges (12 atoms, 432 k-points): 24 s on 4 vCPUs (AMD EPYC)."]}}